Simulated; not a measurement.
{"formula": "KCaF3", "space_group": "Pnma", "property": "phonon spectrum", "method": {"name": "harmonic phonons by finite displacements in r²SCAN", "program": "The DFT code for the forces and phonopy 4.13 for the interpolation, with our own scripts for the force constants and sums", "known_error": "In our tests of r²SCAN on insulators without moments, the highest optical frequency at Γ, without any longitudinal shift, was typically 1.3% from the measured one (91 crystals) and the entropy at 298 K 1.2% (62), with nine in ten within about 6 and 4%, but one soft polar mode was 30% too low."}, "notes": ["The force constants are from frozen waves at 8 distinct wavevectors, on a superlattice that is at least 12 Å across.", "The LO–TO splitting is from Born charges and ε∞ found by perturbation theory with r²SCAN.", "The optical frequencies at Γ are without the shift of the longitudinal modes.", "The sums over the modes are given whether or not the crystal survives to each temperature, and leave out anharmonicity and thermal expansion.", "An instability between the calculated wavevectors could be missed, as could a weak one to a uniform strain.", "The Debye temperature is that of a Debye spectrum with the same mean frequency, and can lie far from the usual one, which rests on the sound waves.", "The dispersion's lines are in the reciprocal axes of the conventional cell, and run from Γ up to the wave that doubles the primitive cell. A point with * is interpolated, which is least sure for the lowest branches, and can make a real mode imaginary. At ζ = 0 the longitudinal modes have their shift for that direction.", "Wavevectors q are in the reciprocal axes of the conventional cell.", "The remaining notes are on the crystal's structure and ground state.", "The gap of a halide in r²SCAN is typically 25 to 35% too narrow, by our tests."], "caution": "The crystal's structure or ground state is in some doubt; see the notes after the results.", "values": {"has_imaginary_modes": false, "highest_frequency_cm-1": 487, "optical_frequencies_at_gamma_cm-1": [63, 63, 70, 82, 92, 94, 95, 97, 98, 102, 105, 106, 113, 119, 127, 127, 132, 133, 135, 139, 143, 146, 157, 158, 166, 173, 179, 183, 186, 190, 192, 194, 195, 201, 213, 216, 221, 225, 247, 293, 293, 295, 317, 318, 346, 347, 348, 364, 380, 383, 384, 386, 387, 390, 416, 431, 445], "highest_longitudinal_frequency_at_gamma_cm-1": 487, "frequencies_at_zone_boundary_cm-1": {"q = (0, 1/2, 0)": [47, 47, 52, 52, 64, 64, 81, 81, 93, 93, 98, 98, 102, 102, 118, 118, 128, 128, 128, 128, 139, 139, 149, 149, 155, 155, 163, 163, 180, 180, 187, 187, 196, 196, 208, 208, 211, 211, 229, 229, 236, 236, 278, 278, 304, 304, 315, 315, 346, 346, 369, 369, 382, 382, 385, 385, 445, 445, 465, 465], "q = (0, 1/2, 1/2)": [50, 50, 62, 62, 66, 66, 78, 78, 95, 95, 100, 100, 104, 104, 107, 107, 120, 120, 121, 121, 144, 144, 152, 152, 172, 172, 172, 172, 183, 183, 190, 190, 202, 202, 211, 211, 235, 235, 239, 239, 244, 244, 245, 245, 284, 284, 286, 286, 370, 370, 371, 371, 376, 376, 377, 377, 462, 462, 463, 463], "q = (1/2, 0, 1/2)": [53, 53, 57, 57, 70, 70, 90, 90, 93, 93, 103, 103, 104, 104, 121, 121, 122, 122, 127, 127, 128, 128, 132, 132, 140, 140, 162, 162, 169, 169, 187, 187, 188, 188, 201, 201, 202, 202, 207, 207, 248, 248, 314, 314, 318, 318, 348, 348, 362, 362, 381, 381, 384, 384, 389, 389, 414, 414, 432, 432], "q = (1/2, 1/2, 0)": [57, 57, 57, 57, 72, 72, 72, 72, 92, 92, 92, 92, 113, 113, 113, 113, 130, 130, 130, 130, 151, 151, 151, 151, 176, 176, 176, 176, 186, 186, 186, 186, 198, 198, 198, 198, 239, 239, 239, 239, 245, 245, 245, 245, 279, 279, 279, 279, 373, 373, 373, 373, 375, 375, 375, 375, 464, 464, 464, 464], "q = (0, 0, 1/2)": [62, 62, 64, 64, 72, 72, 73, 73, 88, 88, 93, 93, 104, 104, 109, 109, 120, 120, 124, 124, 142, 142, 142, 142, 152, 152, 176, 176, 186, 186, 193, 193, 197, 197, 208, 208, 225, 225, 226, 226, 246, 246, 247, 247, 293, 293, 328, 328, 360, 360, 370, 370, 372, 372, 388, 388, 448, 448, 460, 460], "q = (1/2, 1/2, 1/2)": [66, 66, 66, 66, 74, 74, 74, 74, 88, 88, 88, 88, 112, 112, 112, 112, 125, 125, 125, 125, 129, 129, 129, 129, 167, 167, 167, 167, 180, 180, 180, 180, 200, 200, 200, 200, 216, 216, 216, 216, 251, 251, 251, 251, 340, 340, 340, 340, 364, 364, 364, 364, 383, 383, 383, 383, 438, 438, 438, 438], "q = (1/2, 0, 0)": [66, 66, 71, 71, 72, 72, 81, 81, 83, 83, 89, 89, 91, 91, 116, 116, 125, 125, 138, 138, 139, 139, 150, 150, 167, 167, 179, 179, 182, 182, 185, 185, 192, 192, 205, 205, 216, 216, 231, 231, 240, 240, 258, 258, 281, 281, 328, 328, 359, 359, 372, 372, 374, 374, 388, 388, 448, 448, 461, 461]}, "dispersion_cm-1": {"(ζ, 0, 0)": {"ζ = 0": [0, 0, 0, 63, 63, 70, 82, 94, 95, 97, 98, 98, 102, 105, 106, 113, 119, 127, 131, 133, 135, 139, 143, 146, 147, 158, 158, 166, 173, 179, 183, 186, 190, 193, 194, 195, 213, 216, 221, 225, 245, 247, 293, 293, 295, 318, 318, 346, 347, 348, 364, 380, 384, 386, 387, 390, 416, 431, 445, 484], "ζ = 1/4*": [38, 42, 66, 71, 72, 75, 77, 87, 87, 92, 93, 95, 96, 102, 106, 108, 114, 124, 131, 133, 138, 144, 146, 147, 160, 167, 168, 169, 181, 182, 182, 189, 196, 197, 197, 200, 209, 217, 218, 222, 241, 254, 272, 276, 297, 297, 313, 351, 353, 357, 361, 370, 381, 382, 387, 388, 433, 441, 448, 478], "ζ = 1/2": [66, 66, 71, 71, 72, 72, 81, 81, 83, 83, 89, 89, 91, 91, 116, 116, 125, 125, 138, 138, 139, 139, 150, 150, 167, 167, 179, 179, 182, 182, 185, 185, 192, 192, 205, 205, 216, 216, 231, 231, 240, 240, 258, 258, 281, 281, 328, 328, 359, 359, 372, 372, 374, 374, 388, 388, 448, 448, 461, 461]}, "(0, ζ, 0)": {"ζ = 0": [0, 0, 0, 63, 63, 82, 86, 92, 94, 95, 97, 98, 102, 105, 106, 113, 127, 127, 132, 133, 135, 139, 139, 143, 146, 157, 158, 166, 173, 179, 183, 186, 190, 192, 195, 201, 213, 216, 221, 225, 234, 247, 293, 293, 301, 317, 318, 346, 347, 348, 364, 382, 383, 384, 386, 387, 416, 431, 445, 487], "ζ = 1/4*": [25, 28, 53, 60, 62, 73, 76, 86, 86, 98, 99, 100, 101, 110, 112, 114, 125, 126, 134, 134, 139, 142, 145, 146, 151, 154, 156, 167, 174, 174, 188, 189, 190, 194, 200, 206, 210, 213, 218, 226, 244, 246, 272, 296, 305, 311, 312, 337, 346, 347, 357, 381, 382, 382, 385, 385, 437, 438, 447, 481], "ζ = 1/2": [47, 47, 52, 52, 64, 64, 81, 81, 93, 93, 98, 98, 102, 102, 118, 118, 128, 128, 128, 128, 139, 139, 149, 149, 155, 155, 163, 163, 180, 180, 187, 187, 196, 196, 208, 208, 211, 211, 229, 229, 236, 236, 278, 278, 304, 304, 315, 315, 346, 346, 369, 369, 382, 382, 385, 385, 445, 445, 465, 465]}, "(0, 0, ζ)": {"ζ = 0": [0, 0, 0, 63, 63, 70, 82, 92, 95, 95, 97, 98, 102, 105, 113, 119, 124, 127, 127, 132, 133, 135, 139, 143, 146, 157, 158, 170, 173, 179, 183, 186, 192, 194, 195, 198, 201, 216, 221, 225, 246, 247, 293, 295, 304, 317, 318, 346, 347, 348, 364, 380, 383, 384, 387, 390, 416, 431, 445, 483], "ζ = 1/4*": [35, 42, 62, 73, 74, 75, 81, 82, 87, 88, 89, 95, 97, 102, 107, 114, 118, 125, 127, 128, 131, 133, 138, 150, 153, 156, 168, 173, 182, 183, 190, 191, 196, 198, 199, 205, 206, 215, 219, 228, 234, 259, 269, 279, 292, 312, 313, 352, 353, 357, 359, 371, 377, 380, 388, 389, 433, 440, 448, 477], "ζ = 1/2": [62, 62, 64, 64, 72, 72, 73, 73, 88, 88, 93, 93, 104, 104, 109, 109, 120, 120, 124, 124, 142, 142, 142, 142, 152, 152, 176, 176, 186, 186, 193, 193, 197, 197, 208, 208, 225, 225, 226, 226, 246, 246, 247, 247, 293, 293, 328, 328, 360, 360, 370, 370, 372, 372, 388, 388, 448, 448, 460, 460]}}, "density_of_states": {"bin_width_cm-1": 25, "percent_of_modes": [0, 1, 9, 11, 10, 9, 8, 10, 8, 5, 2, 3, 3, 2, 6, 7, 0, 4, 3, 0]}, "mean_frequency_cm-1": 209, "mean_frequency_by_element_cm-1": {"K": 120, "Ca": 252, "F": 224}, "debye_temperature_of_the_mean_frequency_K": 401, "widest_gap_cm-1": 24, "branch_groups": [{"branches": 56, "range_cm-1": [0, 390], "kinetic_energy_percent": {"F": 58, "K": 21, "Ca": 20}}, {"branches": 4, "range_cm-1": [414, 487], "kinetic_energy_percent": {"F": 82, "Ca": 17}}], "zero_point_energy_meV_per_atom": 38.8, "vibrational_free_energy_meV_per_atom": {"50 K": 38, "100 K": 35, "200 K": 18, "298 K": -8, "600 K": -131, "1000 K": -353}, "vibrational_entropy_J_per_K_mol_atoms": {"50 K": 3.1, "100 K": 9.8, "200 K": 21.7, "298 K": 30.3, "600 K": 46.7, "1000 K": 59.3}, "isochoric_heat_capacity_J_per_K_mol_atoms": {"50 K": 6.3, "100 K": 13.6, "200 K": 20.2, "298 K": 22.5, "600 K": 24.3, "1000 K": 24.7}, "isochoric_specific_heat_at_298_K_J_per_g_K": 0.826, "mean_on_site_force_constant_N_per_m": {"K": 40, "Ca": 177, "F": 73}, "rms_displacement_along_one_axis_at_298_K_Å": {"K": 0.145, "Ca": 0.093, "F": 0.149}, "rms_displacement_along_one_axis_at_0_K_Å": {"K": 0.065, "Ca": 0.048, "F": 0.075}, "rms_displacement_by_axis_at_298_K_Å": {"K": {"a": 0.141, "b": 0.151, "c": 0.143}, "Ca": {"a": 0.092, "b": 0.094, "c": 0.094}, "F": {"a": 0.148, "b": 0.154, "c": 0.146}}}, "structure": {"cell": {"a": 6.227, "b": 8.697, "c": 6.113}, "sites": [["K", "4c", 0.0422, 0.25, 0.4891], ["Ca", "4a", 0, 0, 0], ["F", "4c", 0.4719, 0.25, 0.5831], ["F", "8d", 0.2096, 0.5443, 0.708]], "relaxed_in": "r²SCAN", "starting_structure": "a calculated one from the Materials Project"}, "ground_state": {"method": "r²SCAN", "program": "dft", "energy_above_hull_meV_per_atom": 1, "magnetic_order": "none"}, "notes_on_the_results": {"notes": ["The zone's boundary is listed only where a wave doubles the cell. The softest mode there has 46% of its kinetic energy on F, 28% on K and 27% on Ca, and moves the atoms mostly along c. F moves furthest.", "The remaining notes are on the crystal's structure and ground state.", "Learned potentials relaxed some other structures of this formula and put them higher, and DFT didn't calculate them, so one may still be lower."]}, "run_times": {"this_property": ["r²SCAN single point, 21 runs (20 atoms, 32 k-points): 16 to 24 s each on 4 vCPUs (AMD EPYC), summing to 7.0 min.", "r²SCAN single point, 60 runs (40 atoms, 16 k-points): 11 to 20 s each on 16 vCPUs (AMD EPYC), summing to 15 min.", "r²SCAN DFPT permittivity and Born charges with their ground state (20 atoms, 36 k-points, further k-points of its own for the field's response): 13 s on 16 vCPUs (AMD EPYC).", "phonopy, phonon spectrum and thermal properties from given force constants (20 atoms): 4 s on 4 vCPUs (AMD EPYC).", "phonopy, phonon density of states from given force constants (20 atoms): 2 s on 4 vCPUs (AMD EPYC).", "phonopy, phonon dispersion from given force constants (20 atoms): 2 s on 4 vCPUs (AMD EPYC).", "Together these used 4.5 vCPU-hours."]}}